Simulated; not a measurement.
{"series": "A free film of polar orthorhombic (Pca2₁) ZrO2 with (111) faces, 6 layers of cations thick, at its crystal's own lattice, with 1 × (OH⁻ added on the polarisation's positive face and H⁺ added on its negative one) in the cell, doped with 1 × (a dopant's neutral group) in the cell", "what_changes": "the dopant", "about": "These values are gathered from the members' own records, and the series may have further members that aren't given here. A pair of members is compared in the methods that have both. The methods disagree on it if two put it in opposite orders, each by more than any stated margin, and it's otherwise too close to tell if one is within that margin. Signs are counted likewise. A percentage is null where the mean size is within the margin. Agreement between methods doesn't show that they're right.", "quantities": [{"quantity": "the segregation energy from the middle to the top layer, in eV for each atom of the first-named dopant", "methods_and_checks": ["Single points, in VASP unless another code is named, on r²SCAN+rVV10 structures that the learned potential PET-MAD searched, at 0 K with static nuclei. One-shot HSE06 is HSE06's energy and levels on r²SCAN+rVV10's orbitals, without self-consistency. Each member is in the lowest form that was found to keep its phase and its dopants' depth, and their sites in those needn't be alike. r²SCAN+rVV10's segregation energies, against 4 estimated from annealed surfaces (Y in ZrO2 and Al2O3, Ca in MgO and Mg in Al2O3): 143% off on average (our mark is 50%), and 3 are too large in size; 4 of 4 have the right sign. This missed our marks. Their trends across dopants, and the solution energies, are unchecked. A search with twice the effort, from another seed, found a lower form, by over 0.05 eV a cell, in 3 of 35 of the dopants' depths that keep their phase. The largest gain was 1.05 eV a cell, or 70% of their mean solution energy."], "members": [{"member": "2 N for O and 1 O vacancy", "note": "Its record lists doubts. Its top is the polarisation's negative face.", "r²SCAN+rVV10": -0.696, "r²SCAN": -0.691, "PBEsol": -0.53, "LDA": -0.508, "one-shot HSE06": -0.621}, {"member": "1 Sr for Zr and 1 O vacancy", "note": "Its record lists doubts. With the dopants in the middle, a lower form only narrowly fails our mark for keeping the phase, so no value here counts from there. Its top is the polarisation's negative face."}, {"member": "1 Al for Zr and 1 interstitial H", "note": "Its record lists doubts. Its top is the polarisation's negative face.", "r²SCAN+rVV10": -1.149, "r²SCAN": -1.126, "PBEsol": -1.198, "LDA": -1.36, "one-shot HSE06": -1.24}, {"member": "1 La for Zr and 1 interstitial H", "note": "Its top is the polarisation's negative face.", "r²SCAN+rVV10": -2.09, "r²SCAN": -2.069, "PBEsol": -1.896, "LDA": -1.938, "one-shot HSE06": -2.08}, {"member": "2 Al for Zr and 1 O vacancy", "note": "Its record lists doubts. Its top is the polarisation's negative face.", "r²SCAN+rVV10": -0.596, "r²SCAN": -0.586, "PBEsol": -0.527, "LDA": -0.548, "one-shot HSE06": -0.651}, {"member": "2 Gd for Zr and 1 O vacancy", "note": "Its record lists doubts. Its top is the polarisation's negative face.", "r²SCAN+rVV10": -0.667, "r²SCAN": -0.636, "PBEsol": -0.603, "LDA": -0.615, "one-shot HSE06": -0.651}, {"member": "2 La for Zr and 1 O vacancy", "note": "Its record lists doubts. Its top is the polarisation's negative face.", "r²SCAN+rVV10": -1.118, "r²SCAN": -1.058, "PBEsol": -0.991, "LDA": -1.076, "one-shot HSE06": -1.031}, {"member": "2 Y for Zr and 1 O vacancy", "note": "Its record lists doubts. Its top is the polarisation's negative face.", "r²SCAN+rVV10": -0.662, "r²SCAN": -0.627, "PBEsol": -0.598, "LDA": -0.602, "one-shot HSE06": -0.636}, {"member": "1 Ge for Zr", "note": "Its record lists doubts. Its top is the polarisation's negative face.", "r²SCAN+rVV10": -0.516, "r²SCAN": -0.516, "PBEsol": -0.479, "LDA": -0.484, "one-shot HSE06": -0.536}, {"member": "1 Si for Zr", "note": "Its record lists doubts. Its top is the polarisation's negative face.", "r²SCAN+rVV10": -1.385, "r²SCAN": -1.352, "PBEsol": -1.411, "LDA": -1.465, "one-shot HSE06": -1.413}, {"member": "1 Ti for Zr", "note": "Its top is the polarisation's negative face.", "r²SCAN+rVV10": -0.243, "r²SCAN": -0.237, "PBEsol": -0.228, "LDA": -0.219, "one-shot HSE06": -0.23}], "agreement": {"margin": 0.03, "all methods": {"on_each_member's_sign": {"agree": 10, "disagree": 0}, "on_each_pair's_order": {"agree": 38, "disagree": 3, "too_close_to_tell": 4}}, "r²SCAN against r²SCAN+rVV10": {"on_each_member's_sign": {"agree": 10, "disagree": 0}, "on_each_pair's_order": {"agree": 43, "disagree": 0, "too_close_to_tell": 2}, "mean_difference": 0.0224, "mean_absolute_difference_as_percent_of_the_mean_size": 2.5, "mean_absolute_difference_in_changes_between_members_as_percent_of_their_mean_size": 3.5}, "PBEsol against r²SCAN+rVV10": {"on_each_member's_sign": {"agree": 10, "disagree": 0}, "on_each_pair's_order": {"agree": 41, "disagree": 1, "too_close_to_tell": 3}, "mean_difference": 0.0661, "mean_absolute_difference_as_percent_of_the_mean_size": 8.9, "mean_absolute_difference_in_changes_between_members_as_percent_of_their_mean_size": 15.6}, "LDA against r²SCAN+rVV10": {"on_each_member's_sign": {"agree": 10, "disagree": 0}, "on_each_pair's_order": {"agree": 40, "disagree": 2, "too_close_to_tell": 3}, "mean_difference": 0.0307, "mean_absolute_difference_as_percent_of_the_mean_size": 9.7, "mean_absolute_difference_in_changes_between_members_as_percent_of_their_mean_size": 20.3}, "one-shot HSE06 against r²SCAN+rVV10": {"on_each_member's_sign": {"agree": 10, "disagree": 0}, "on_each_pair's_order": {"agree": 39, "disagree": 0, "too_close_to_tell": 6}, "mean_difference": 0.0033, "mean_absolute_difference_as_percent_of_the_mean_size": 4.6, "mean_absolute_difference_in_changes_between_members_as_percent_of_their_mean_size": 10.8}}}, {"quantity": "the segregation energy from the middle to the bottom layer, in eV for each atom of the first-named dopant", "methods_and_checks": ["Single points, in VASP unless another code is named, on r²SCAN+rVV10 structures that the learned potential PET-MAD searched, at 0 K with static nuclei. One-shot HSE06 is HSE06's energy and levels on r²SCAN+rVV10's orbitals, without self-consistency. Each member is in the lowest form that was found to keep its phase and its dopants' depth, and their sites in those needn't be alike. r²SCAN+rVV10's segregation energies, against 4 estimated from annealed surfaces (Y in ZrO2 and Al2O3, Ca in MgO and Mg in Al2O3): 143% off on average (our mark is 50%), and 3 are too large in size; 4 of 4 have the right sign. This missed our marks. Their trends across dopants, and the solution energies, are unchecked. A search with twice the effort, from another seed, found a lower form, by over 0.05 eV a cell, in 3 of 35 of the dopants' depths that keep their phase. The largest gain was 1.05 eV a cell, or 70% of their mean solution energy."], "members": [{"member": "2 N for O and 1 O vacancy", "note": "Its record lists doubts. Its top is the polarisation's negative face.", "r²SCAN+rVV10": -0.958, "r²SCAN": -0.958, "PBEsol": -0.834, "LDA": -0.822, "one-shot HSE06": -0.963}, {"member": "1 Sr for Zr and 1 O vacancy", "note": "Its record lists doubts. With the dopants in the middle, a lower form only narrowly fails our mark for keeping the phase, so no value here counts from there. Its top is the polarisation's negative face."}, {"member": "1 Al for Zr and 1 interstitial H", "note": "Its record lists doubts. Its top is the polarisation's negative face.", "r²SCAN+rVV10": -1.231, "r²SCAN": -1.201, "PBEsol": -1.155, "LDA": -1.239, "one-shot HSE06": -1.293}, {"member": "1 La for Zr and 1 interstitial H", "note": "Its top is the polarisation's negative face.", "r²SCAN+rVV10": -2.397, "r²SCAN": -2.396, "PBEsol": -2.3, "LDA": -2.404, "one-shot HSE06": -2.573}, {"member": "2 Al for Zr and 1 O vacancy", "note": "Its record lists doubts. Its top is the polarisation's negative face.", "r²SCAN+rVV10": -0.769, "r²SCAN": -0.746, "PBEsol": -0.727, "LDA": -0.777, "one-shot HSE06": -0.815}, {"member": "2 Gd for Zr and 1 O vacancy", "note": "Its record lists doubts. Its top is the polarisation's negative face.", "r²SCAN+rVV10": -1.051, "r²SCAN": -1.034, "PBEsol": -0.967, "LDA": -0.972, "one-shot HSE06": -1.092}, {"member": "2 La for Zr and 1 O vacancy", "note": "Its record lists doubts. Its top is the polarisation's negative face.", "r²SCAN+rVV10": -1.445, "r²SCAN": -1.382, "PBEsol": -1.304, "LDA": -1.421, "one-shot HSE06": -1.396}, {"member": "2 Y for Zr and 1 O vacancy", "note": "Its record lists doubts. Its top is the polarisation's negative face.", "r²SCAN+rVV10": -1.032, "r²SCAN": -1.009, "PBEsol": -0.948, "LDA": -0.952, "one-shot HSE06": -1.069}, {"member": "1 Ge for Zr", "note": "Its record lists doubts. Its top is the polarisation's negative face.", "r²SCAN+rVV10": -0.646, "r²SCAN": -0.585, "PBEsol": -0.626, "LDA": -0.71, "one-shot HSE06": -0.642}, {"member": "1 Si for Zr", "note": "Its record lists doubts. Its top is the polarisation's negative face.", "r²SCAN+rVV10": -1.451, "r²SCAN": -1.35, "PBEsol": -1.42, "LDA": -1.562, "one-shot HSE06": -1.455}, {"member": "1 Ti for Zr", "note": "Its top is the polarisation's negative face.", "r²SCAN+rVV10": -0.34, "r²SCAN": -0.324, "PBEsol": -0.325, "LDA": -0.355, "one-shot HSE06": -0.371}], "agreement": {"margin": 0.03, "all methods": {"on_each_member's_sign": {"agree": 10, "disagree": 0}, "on_each_pair's_order": {"agree": 43, "disagree": 1, "too_close_to_tell": 1}}, "r²SCAN against r²SCAN+rVV10": {"on_each_member's_sign": {"agree": 10, "disagree": 0}, "on_each_pair's_order": {"agree": 43, "disagree": 0, "too_close_to_tell": 2}, "mean_difference": 0.0335, "mean_absolute_difference_as_percent_of_the_mean_size": 3.0, "mean_absolute_difference_in_changes_between_members_as_percent_of_their_mean_size": 5.7}, "PBEsol against r²SCAN+rVV10": {"on_each_member's_sign": {"agree": 10, "disagree": 0}, "on_each_pair's_order": {"agree": 43, "disagree": 0, "too_close_to_tell": 2}, "mean_difference": 0.0714, "mean_absolute_difference_as_percent_of_the_mean_size": 6.3, "mean_absolute_difference_in_changes_between_members_as_percent_of_their_mean_size": 8.2}, "LDA against r²SCAN+rVV10": {"on_each_member's_sign": {"agree": 10, "disagree": 0}, "on_each_pair's_order": {"agree": 43, "disagree": 0, "too_close_to_tell": 2}, "mean_difference": 0.0106, "mean_absolute_difference_as_percent_of_the_mean_size": 4.7, "mean_absolute_difference_in_changes_between_members_as_percent_of_their_mean_size": 13.4}, "one-shot HSE06 against r²SCAN+rVV10": {"on_each_member's_sign": {"agree": 10, "disagree": 0}, "on_each_pair's_order": {"agree": 43, "disagree": 0, "too_close_to_tell": 2}, "mean_difference": -0.0349, "mean_absolute_difference_as_percent_of_the_mean_size": 4.0, "mean_absolute_difference_in_changes_between_members_as_percent_of_their_mean_size": 9.9}}}, {"quantity": "the change in the top's vacuum level over the bottom's, with the dopants in the top layer, in eV", "methods_and_checks": ["Single points, in VASP unless another code is named, on r²SCAN+rVV10 structures that the learned potential PET-MAD searched, at 0 K with static nuclei. One-shot HSE06 is HSE06's energy and levels on r²SCAN+rVV10's orbitals, without self-consistency. Each member is in the lowest form that was found to keep its phase and its dopants' depth, and their sites in those needn't be alike. It hasn't been checked against measurements. A search with twice the effort, from another seed, found a lower form, by over 0.05 eV a cell, in 3 of 35 of the dopants' depths that keep their phase. The largest gain was 1.05 eV a cell, or 70% of their mean solution energy. With hydrogen on the faces, the levels depend on which of several nearly tied arrangements is lowest. In 33 of our first 94 watered films with several forms, those within 0.1 eV of each other differed by over 0.5 eV in the vacuum's step, and by up to 1.9 eV, or 30% of an ionisation energy. A doped film often has several nearly tied forms, and which is lowest can change the vacuum's step by 1 eV, or as much as its whole size."], "members": [{"member": "2 N for O and 1 O vacancy", "note": "Its record lists doubts. Its top is the polarisation's negative face.", "r²SCAN+rVV10": 0.23, "r²SCAN": 0.23, "PBEsol": 0.21, "LDA": 0.2}, {"member": "1 Sr for Zr and 1 O vacancy", "note": "Its record lists doubts. With the dopants in the middle, a lower form only narrowly fails our mark for keeping the phase, so no value here counts from there. Its top is the polarisation's negative face.", "r²SCAN+rVV10": -0.78, "r²SCAN": -0.78, "PBEsol": -0.73, "LDA": -0.72}, {"member": "1 Al for Zr and 1 interstitial H", "note": "Its record lists doubts. Its top is the polarisation's negative face.", "r²SCAN+rVV10": 0.72, "r²SCAN": 0.73, "PBEsol": 0.7, "LDA": 0.71}, {"member": "1 La for Zr and 1 interstitial H", "note": "Its top is the polarisation's negative face.", "r²SCAN+rVV10": -1.0, "r²SCAN": -0.99, "PBEsol": -0.96, "LDA": -0.97}, {"member": "2 Al for Zr and 1 O vacancy", "note": "Its record lists doubts. Its top is the polarisation's negative face.", "r²SCAN+rVV10": 0.9, "r²SCAN": 0.91, "PBEsol": 0.86, "LDA": 0.87}, {"member": "2 Gd for Zr and 1 O vacancy", "note": "Its record lists doubts. Its top is the polarisation's negative face.", "r²SCAN+rVV10": -0.73, "r²SCAN": -0.73, "PBEsol": -0.68, "LDA": -0.68}, {"member": "2 La for Zr and 1 O vacancy", "note": "Its record lists doubts. Its top is the polarisation's negative face.", "r²SCAN+rVV10": -0.59, "r²SCAN": -0.59, "PBEsol": -0.58, "LDA": -0.58}, {"member": "2 Y for Zr and 1 O vacancy", "note": "Its record lists doubts. Its top is the polarisation's negative face.", "r²SCAN+rVV10": -0.72, "r²SCAN": -0.71, "PBEsol": -0.67, "LDA": -0.67}, {"member": "1 Ge for Zr", "note": "Its record lists doubts. Its top is the polarisation's negative face.", "r²SCAN+rVV10": 0.21, "r²SCAN": 0.22, "PBEsol": 0.19, "LDA": 0.19}, {"member": "1 Si for Zr", "note": "Its record lists doubts. Its top is the polarisation's negative face.", "r²SCAN+rVV10": 0.79, "r²SCAN": 0.8, "PBEsol": 0.77, "LDA": 0.78}, {"member": "1 Ti for Zr", "note": "Its top is the polarisation's negative face.", "r²SCAN+rVV10": 0.12, "r²SCAN": 0.12, "PBEsol": 0.11, "LDA": 0.11}], "agreement": {"margin": 0.05, "all methods": {"on_each_member's_sign": {"agree": 11, "disagree": 0}, "on_each_pair's_order": {"agree": 51, "disagree": 0, "too_close_to_tell": 4}}, "r²SCAN against r²SCAN+rVV10": {"on_each_member's_sign": {"agree": 11, "disagree": 0}, "on_each_pair's_order": {"agree": 52, "disagree": 0, "too_close_to_tell": 3}, "mean_difference": 0.00545, "mean_absolute_difference_as_percent_of_the_mean_size": 0.9, "mean_absolute_difference_in_changes_between_members_as_percent_of_their_mean_size": 0.7}, "PBEsol against r²SCAN+rVV10": {"on_each_member's_sign": {"agree": 11, "disagree": 0}, "on_each_pair's_order": {"agree": 52, "disagree": 0, "too_close_to_tell": 3}, "mean_difference": 0.00636, "mean_absolute_difference_as_percent_of_the_mean_size": 4.9, "mean_absolute_difference_in_changes_between_members_as_percent_of_their_mean_size": 4.8}, "LDA against r²SCAN+rVV10": {"on_each_member's_sign": {"agree": 11, "disagree": 0}, "on_each_pair's_order": {"agree": 51, "disagree": 0, "too_close_to_tell": 4}, "mean_difference": 0.00818, "mean_absolute_difference_as_percent_of_the_mean_size": 4.6, "mean_absolute_difference_in_changes_between_members_as_percent_of_their_mean_size": 4.7}}}, {"quantity": "the solution energy in the middle, against the dopants' and the host's own compounds, in eV for each atom of the first-named dopant", "methods_and_checks": ["Single points, in VASP unless another code is named, on r²SCAN+rVV10 structures that the learned potential PET-MAD searched, at 0 K with static nuclei. One-shot HSE06 is HSE06's energy and levels on r²SCAN+rVV10's orbitals, without self-consistency. Each member is in the lowest form that was found to keep its phase and its dopants' depth, and their sites in those needn't be alike. r²SCAN+rVV10's segregation energies, against 4 estimated from annealed surfaces (Y in ZrO2 and Al2O3, Ca in MgO and Mg in Al2O3): 143% off on average (our mark is 50%), and 3 are too large in size; 4 of 4 have the right sign. This missed our marks. Their trends across dopants, and the solution energies, are unchecked. A search with twice the effort, from another seed, found a lower form, by over 0.05 eV a cell, in 3 of 35 of the dopants' depths that keep their phase. The largest gain was 1.05 eV a cell, or 70% of their mean solution energy."], "members": [{"member": "1 Sr for Zr and 1 O vacancy", "note": "Its record lists doubts. With the dopants in the middle, a lower form only narrowly fails our mark for keeping the phase, so no value here counts from there. Its top is the polarisation's negative face."}, {"member": "2 Al for Zr and 1 O vacancy", "note": "Its record lists doubts. Its top is the polarisation's negative face.", "r²SCAN+rVV10": 1.312, "r²SCAN": 1.24, "PBEsol": 1.186, "LDA": 1.303, "one-shot HSE06": 1.246}, {"member": "2 Gd for Zr and 1 O vacancy", "note": "Its record lists doubts. Its top is the polarisation's negative face.", "r²SCAN+rVV10": 0.17, "r²SCAN": 0.171, "PBEsol": 0.115, "LDA": 0.045, "one-shot HSE06": 0.157}, {"member": "2 La for Zr and 1 O vacancy", "note": "Its record lists doubts. Its top is the polarisation's negative face.", "r²SCAN+rVV10": 0.429, "r²SCAN": 0.378, "PBEsol": 0.272, "LDA": 0.253, "one-shot HSE06": 0.284}, {"member": "2 Y for Zr and 1 O vacancy", "note": "Its record lists doubts. Its top is the polarisation's negative face.", "r²SCAN+rVV10": 0.237, "r²SCAN": 0.232, "PBEsol": 0.19, "LDA": 0.129, "one-shot HSE06": 0.215}, {"member": "1 Ge for Zr", "note": "Its record lists doubts. Its top is the polarisation's negative face.", "r²SCAN+rVV10": 1.147, "r²SCAN": 1.078, "PBEsol": 0.999, "LDA": 1.14, "one-shot HSE06": 1.08}, {"member": "1 Si for Zr", "note": "Its record lists doubts. Its top is the polarisation's negative face.", "r²SCAN+rVV10": 2.106, "r²SCAN": 2.139, "PBEsol": 1.985, "LDA": 1.937, "one-shot HSE06": 2.228}, {"member": "1 Ti for Zr", "note": "Its top is the polarisation's negative face.", "r²SCAN+rVV10": 0.437, "r²SCAN": 0.423, "PBEsol": 0.389, "LDA": 0.447, "one-shot HSE06": 0.48}], "agreement": {"margin": 0.03, "all methods": {"on_each_member's_sign": {"agree": 7, "disagree": 0}, "on_each_pair's_order": {"agree": 20, "disagree": 0, "too_close_to_tell": 1}}, "r²SCAN against r²SCAN+rVV10": {"on_each_member's_sign": {"agree": 7, "disagree": 0}, "on_each_pair's_order": {"agree": 20, "disagree": 0, "too_close_to_tell": 1}, "mean_difference": -0.0253, "mean_absolute_difference_as_percent_of_the_mean_size": 4.2, "mean_absolute_difference_in_changes_between_members_as_percent_of_their_mean_size": 5.8}, "PBEsol against r²SCAN+rVV10": {"on_each_member's_sign": {"agree": 7, "disagree": 0}, "on_each_pair's_order": {"agree": 20, "disagree": 0, "too_close_to_tell": 1}, "mean_difference": -0.1, "mean_absolute_difference_as_percent_of_the_mean_size": 12.0, "mean_absolute_difference_in_changes_between_members_as_percent_of_their_mean_size": 6.9}, "LDA against r²SCAN+rVV10": {"on_each_member's_sign": {"agree": 7, "disagree": 0}, "on_each_pair's_order": {"agree": 20, "disagree": 0, "too_close_to_tell": 1}, "mean_difference": -0.0834, "mean_absolute_difference_as_percent_of_the_mean_size": 10.3, "mean_absolute_difference_in_changes_between_members_as_percent_of_their_mean_size": 11.5}, "one-shot HSE06 against r²SCAN+rVV10": {"on_each_member's_sign": {"agree": 7, "disagree": 0}, "on_each_pair's_order": {"agree": 20, "disagree": 0, "too_close_to_tell": 1}, "mean_difference": -0.0211, "mean_absolute_difference_as_percent_of_the_mean_size": 8.2, "mean_absolute_difference_in_changes_between_members_as_percent_of_their_mean_size": 12.4}}}, {"quantity": "the solution energy in the top layer, against the dopants' and the host's own compounds, in eV for each atom of the first-named dopant", "methods_and_checks": ["Single points, in VASP unless another code is named, on r²SCAN+rVV10 structures that the learned potential PET-MAD searched, at 0 K with static nuclei. One-shot HSE06 is HSE06's energy and levels on r²SCAN+rVV10's orbitals, without self-consistency. Each member is in the lowest form that was found to keep its phase and its dopants' depth, and their sites in those needn't be alike. r²SCAN+rVV10's segregation energies, against 4 estimated from annealed surfaces (Y in ZrO2 and Al2O3, Ca in MgO and Mg in Al2O3): 143% off on average (our mark is 50%), and 3 are too large in size; 4 of 4 have the right sign. This missed our marks. Their trends across dopants, and the solution energies, are unchecked. A search with twice the effort, from another seed, found a lower form, by over 0.05 eV a cell, in 3 of 35 of the dopants' depths that keep their phase. The largest gain was 1.05 eV a cell, or 70% of their mean solution energy."], "members": [{"member": "1 Sr for Zr and 1 O vacancy", "note": "Its record lists doubts. With the dopants in the middle, a lower form only narrowly fails our mark for keeping the phase, so no value here counts from there. Its top is the polarisation's negative face.", "r²SCAN+rVV10": -1.302, "r²SCAN": -1.294, "PBEsol": -1.292, "LDA": -1.387, "one-shot HSE06": -1.347}, {"member": "2 Al for Zr and 1 O vacancy", "note": "Its record lists doubts. Its top is the polarisation's negative face.", "r²SCAN+rVV10": 0.716, "r²SCAN": 0.654, "PBEsol": 0.659, "LDA": 0.755, "one-shot HSE06": 0.596}, {"member": "2 Gd for Zr and 1 O vacancy", "note": "Its record lists doubts. Its top is the polarisation's negative face.", "r²SCAN+rVV10": -0.497, "r²SCAN": -0.465, "PBEsol": -0.488, "LDA": -0.57, "one-shot HSE06": -0.494}, {"member": "2 La for Zr and 1 O vacancy", "note": "Its record lists doubts. Its top is the polarisation's negative face.", "r²SCAN+rVV10": -0.69, "r²SCAN": -0.68, "PBEsol": -0.719, "LDA": -0.823, "one-shot HSE06": -0.747}, {"member": "2 Y for Zr and 1 O vacancy", "note": "Its record lists doubts. Its top is the polarisation's negative face.", "r²SCAN+rVV10": -0.424, "r²SCAN": -0.395, "PBEsol": -0.407, "LDA": -0.473, "one-shot HSE06": -0.421}, {"member": "1 Ge for Zr", "note": "Its record lists doubts. Its top is the polarisation's negative face.", "r²SCAN+rVV10": 0.631, "r²SCAN": 0.562, "PBEsol": 0.52, "LDA": 0.657, "one-shot HSE06": 0.544}, {"member": "1 Si for Zr", "note": "Its record lists doubts. Its top is the polarisation's negative face.", "r²SCAN+rVV10": 0.722, "r²SCAN": 0.787, "PBEsol": 0.574, "LDA": 0.472, "one-shot HSE06": 0.815}, {"member": "1 Ti for Zr", "note": "Its top is the polarisation's negative face.", "r²SCAN+rVV10": 0.194, "r²SCAN": 0.186, "PBEsol": 0.16, "LDA": 0.229, "one-shot HSE06": 0.25}], "agreement": {"margin": 0.03, "all methods": {"on_each_member's_sign": {"agree": 8, "disagree": 0}, "on_each_pair's_order": {"agree": 26, "disagree": 2}}, "r²SCAN against r²SCAN+rVV10": {"on_each_member's_sign": {"agree": 8, "disagree": 0}, "on_each_pair's_order": {"agree": 27, "disagree": 0, "too_close_to_tell": 1}, "mean_difference": 0.000625, "mean_absolute_difference_as_percent_of_the_mean_size": 5.5, "mean_absolute_difference_in_changes_between_members_as_percent_of_their_mean_size": 6.0}, "PBEsol against r²SCAN+rVV10": {"on_each_member's_sign": {"agree": 8, "disagree": 0}, "on_each_pair's_order": {"agree": 27, "disagree": 0, "too_close_to_tell": 1}, "mean_difference": -0.0429, "mean_absolute_difference_as_percent_of_the_mean_size": 8.0, "mean_absolute_difference_in_changes_between_members_as_percent_of_their_mean_size": 7.8}, "LDA against r²SCAN+rVV10": {"on_each_member's_sign": {"agree": 8, "disagree": 0}, "on_each_pair's_order": {"agree": 26, "disagree": 1, "too_close_to_tell": 1}, "mean_difference": -0.0612, "mean_absolute_difference_as_percent_of_the_mean_size": 13.3, "mean_absolute_difference_in_changes_between_members_as_percent_of_their_mean_size": 12.8}, "one-shot HSE06 against r²SCAN+rVV10": {"on_each_member's_sign": {"agree": 8, "disagree": 0}, "on_each_pair's_order": {"agree": 27, "disagree": 0, "too_close_to_tell": 1}, "mean_difference": -0.0192, "mean_absolute_difference_as_percent_of_the_mean_size": 9.0, "mean_absolute_difference_in_changes_between_members_as_percent_of_their_mean_size": 9.7}}}, {"quantity": "the solution energy in the middle, against the dopants' and the host's own compounds and free H2O at 0 K, in eV for each atom of the first-named dopant", "methods_and_checks": ["Single points, in VASP unless another code is named, on r²SCAN+rVV10 structures that the learned potential PET-MAD searched, at 0 K with static nuclei. One-shot HSE06 is HSE06's energy and levels on r²SCAN+rVV10's orbitals, without self-consistency. Each member is in the lowest form that was found to keep its phase and its dopants' depth, and their sites in those needn't be alike. r²SCAN+rVV10's segregation energies, against 4 estimated from annealed surfaces (Y in ZrO2 and Al2O3, Ca in MgO and Mg in Al2O3): 143% off on average (our mark is 50%), and 3 are too large in size; 4 of 4 have the right sign. This missed our marks. Their trends across dopants, and the solution energies, are unchecked. A search with twice the effort, from another seed, found a lower form, by over 0.05 eV a cell, in 3 of 35 of the dopants' depths that keep their phase. The largest gain was 1.05 eV a cell, or 70% of their mean solution energy."], "members": [{"member": "1 Al for Zr and 1 interstitial H", "note": "Its record lists doubts. Its top is the polarisation's negative face.", "r²SCAN+rVV10": 0.973, "r²SCAN": 0.97, "PBEsol": 0.894, "LDA": 0.817, "one-shot HSE06": 1.059}, {"member": "1 La for Zr and 1 interstitial H", "note": "Its top is the polarisation's negative face.", "r²SCAN+rVV10": 0.318, "r²SCAN": 0.382, "PBEsol": 0.252, "LDA": 0.001, "one-shot HSE06": 0.439}], "agreement": {"margin": 0.03, "all methods": {"on_each_member's_sign": {"agree": 1, "disagree": 0, "too_close_to_tell": 1}, "on_each_pair's_order": {"agree": 1, "disagree": 0}}, "r²SCAN against r²SCAN+rVV10": {"on_each_member's_sign": {"agree": 2, "disagree": 0}, "on_each_pair's_order": {"agree": 1, "disagree": 0}, "mean_difference": 0.0305, "mean_absolute_difference_as_percent_of_the_mean_size": 5.2, "mean_absolute_difference_in_changes_between_members_as_percent_of_their_mean_size": 10.2}, "PBEsol against r²SCAN+rVV10": {"on_each_member's_sign": {"agree": 2, "disagree": 0}, "on_each_pair's_order": {"agree": 1, "disagree": 0}, "mean_difference": -0.0725, "mean_absolute_difference_as_percent_of_the_mean_size": 11.2, "mean_absolute_difference_in_changes_between_members_as_percent_of_their_mean_size": 2.0}, "LDA against r²SCAN+rVV10": {"on_each_member's_sign": {"agree": 1, "disagree": 0, "too_close_to_tell": 1}, "on_each_pair's_order": {"agree": 1, "disagree": 0}, "mean_difference": -0.237, "mean_absolute_difference_as_percent_of_the_mean_size": 36.6, "mean_absolute_difference_in_changes_between_members_as_percent_of_their_mean_size": 24.6}, "one-shot HSE06 against r²SCAN+rVV10": {"on_each_member's_sign": {"agree": 2, "disagree": 0}, "on_each_pair's_order": {"agree": 1, "disagree": 0}, "mean_difference": 0.103, "mean_absolute_difference_as_percent_of_the_mean_size": 16.0, "mean_absolute_difference_in_changes_between_members_as_percent_of_their_mean_size": 5.3}}}, {"quantity": "the solution energy in the top layer, against the dopants' and the host's own compounds and free H2O at 0 K, in eV for each atom of the first-named dopant", "methods_and_checks": ["Single points, in VASP unless another code is named, on r²SCAN+rVV10 structures that the learned potential PET-MAD searched, at 0 K with static nuclei. One-shot HSE06 is HSE06's energy and levels on r²SCAN+rVV10's orbitals, without self-consistency. Each member is in the lowest form that was found to keep its phase and its dopants' depth, and their sites in those needn't be alike. r²SCAN+rVV10's segregation energies, against 4 estimated from annealed surfaces (Y in ZrO2 and Al2O3, Ca in MgO and Mg in Al2O3): 143% off on average (our mark is 50%), and 3 are too large in size; 4 of 4 have the right sign. This missed our marks. Their trends across dopants, and the solution energies, are unchecked. A search with twice the effort, from another seed, found a lower form, by over 0.05 eV a cell, in 3 of 35 of the dopants' depths that keep their phase. The largest gain was 1.05 eV a cell, or 70% of their mean solution energy."], "members": [{"member": "1 Al for Zr and 1 interstitial H", "note": "Its record lists doubts. Its top is the polarisation's negative face.", "r²SCAN+rVV10": -0.176, "r²SCAN": -0.156, "PBEsol": -0.304, "LDA": -0.543, "one-shot HSE06": -0.181}, {"member": "1 La for Zr and 1 interstitial H", "note": "Its top is the polarisation's negative face.", "r²SCAN+rVV10": -1.772, "r²SCAN": -1.687, "PBEsol": -1.644, "LDA": -1.937, "one-shot HSE06": -1.641}], "agreement": {"margin": 0.03, "all methods": {"on_each_member's_sign": {"agree": 2, "disagree": 0}, "on_each_pair's_order": {"agree": 1, "disagree": 0}}, "r²SCAN against r²SCAN+rVV10": {"on_each_member's_sign": {"agree": 2, "disagree": 0}, "on_each_pair's_order": {"agree": 1, "disagree": 0}, "mean_difference": 0.0525, "mean_absolute_difference_as_percent_of_the_mean_size": 5.4, "mean_absolute_difference_in_changes_between_members_as_percent_of_their_mean_size": 4.1}, "PBEsol against r²SCAN+rVV10": {"on_each_member's_sign": {"agree": 2, "disagree": 0}, "on_each_pair's_order": {"agree": 1, "disagree": 0}, "mean_difference": 0.0, "mean_absolute_difference_as_percent_of_the_mean_size": 13.1, "mean_absolute_difference_in_changes_between_members_as_percent_of_their_mean_size": 16.0}, "LDA against r²SCAN+rVV10": {"on_each_member's_sign": {"agree": 2, "disagree": 0}, "on_each_pair's_order": {"agree": 1, "disagree": 0}, "mean_difference": -0.266, "mean_absolute_difference_as_percent_of_the_mean_size": 27.3, "mean_absolute_difference_in_changes_between_members_as_percent_of_their_mean_size": 12.7}, "one-shot HSE06 against r²SCAN+rVV10": {"on_each_member's_sign": {"agree": 2, "disagree": 0}, "on_each_pair's_order": {"agree": 1, "disagree": 0}, "mean_difference": 0.063, "mean_absolute_difference_as_percent_of_the_mean_size": 7.0, "mean_absolute_difference_in_changes_between_members_as_percent_of_their_mean_size": 8.5}}}]}